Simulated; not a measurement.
{"formula": "SrCu4Sb2", "space_group": "R-3m", "property": "orbital make-up of the electronic states", "method": {"name": "r²SCAN, with Löwdin's projections of the states", "program": "our DFT code", "known_error": "In our tests on 61 crystals, our DFT code and VASP agreed within 0.05 eV on a centre and 1 point on a share nine times in ten, but another choice of orbitals often changes a share by 10 to 60% of itself, and typically moves a centre by 0.1 eV, or by 0.3 for an early metal's d and 0.7 for a metal's p."}, "notes": ["Our DFT code projects the states on free atoms' orbitals, made orthogonal by Löwdin's method, and our own script averages over energy, so counts and shares are approximate.", "A shell's centre is the mean energy of the middle 80% of its filled states, over all its element's atoms, and its marks are the means around their 10% and 90% points. Its count includes its share of the bonds, so a formally empty shell has one too.", "Energies are from the Fermi level, and states are counted down to −12 eV, or −17 for Sb 5s and Sb 5p. A shell may have gaps between its marks, so its centre is a mean and needn't be a level. Weight in a distant band can pull a mark far out, and the centre too.", "Densities of states are of both spins, and are converged to about 5%, except beside narrow peaks and in dips. Those at the Fermi level are averaged over about 0.1 eV, so beside a steep edge they take in its tail.", "The rest of the states lies in shells that aren't named, such as most elements' outer s, or in no orbital, as between the atoms. Most metals' empty p shells aren't projected on, so their neighbours' counts and shares take in part of that weight.", "The empty d shell of Sr is projected on for the shares, and not for the counts.", "The d shell of Sr is wide enough to take in part of the neighbours' states, so its weight at the Fermi level can be too high.", "These states are calculated without spin–orbit coupling, which would split Sb 5p."], "values": {"filled_shells": {"Cu 3d": {"electrons_per_atom": 9.8, "centre_eV": -3.21, "lower_mark_eV": -4.4, "upper_mark_eV": -2.2}, "Sb 5s": {"electrons_per_atom": 1.7, "centre_eV": -10.12, "lower_mark_eV": -11.2, "upper_mark_eV": -4.7}, "Sb 5p": {"electrons_per_atom": 4.4, "centre_eV": -3.49, "lower_mark_eV": -6.0, "upper_mark_eV": -0.9}}, "states_at_the_fermi_level_per_eV_per_atom": 0.28, "mean_states_per_eV_per_atom_in_ranges_from_the_fermi_level": {"−1.5 to 0 eV": 0.36, "−0.3 to 0 eV": 0.29, "0 to 0.3 eV": 0.22, "0 to 1.5 eV": 0.2}, "shares_at_the_fermi_level_percent": {"Sb 5p": 30, "Sr 4d": 28, "Cu 3d": 16, "Sb 5s": 1, "the rest": 25}, "states_at_the_fermi_level_per_eV_per_atom_of_its_element": {"Sr 4d": 0.55, "Cu 3d": 0.077, "Sb 5s": 0.011, "Sb 5p": 0.29}}, "structure": {"cell": {"a": 4.344, "c": 24.938}, "sites": [["Sr", "3a", 0, 0, 0], ["Cu", "6c", 0, 0, 0.1413], ["Cu", "6c", 0, 0, 0.4478], ["Sb", "6c", 0, 0, 0.2468]], "relaxed_in": "r²SCAN", "starting_structure": "a calculated one from the Alexandria database"}, "ground_state": {"method": "r²SCAN", "program": "our DFT code", "energy_above_hull_meV_per_atom": 64, "magnetic_order": "none"}, "notes_on_the_results": {"notes": ["Within 1.5 eV of the Fermi level the density of states, per eV and atom and averaged over about 0.1 eV, is highest (0.61) at the lower end of that range. Within 1.5 eV of the Fermi level it is lowest (0.17) at +0.70 eV."]}, "run_times": {"this_property": ["Our DFT code, r²SCAN single point with density of states, 2 runs (7 atoms, 10×10×10 k-mesh, 18×18×18 k-mesh for the density of states): 51 to 57 s each on 16 vCPUs (Intel Xeon).", "Of these, the runs added for the analysis of the shells (methods run: r²SCAN) used 14 vCPU-minutes.", "Of these, the runs added for the analysis of the Fermi level (methods run: r²SCAN) used 15 vCPU-minutes.", "A calculation may also rest on runs that weren't added for it."]}}